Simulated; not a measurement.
{"formula": "CuCl", "space_group": "Fm-3m", "property": "Bader charges", "method": {"name": "r²SCAN, with Bader's analysis of the density", "program": "our DFT code", "known_error": "In our tests on over 100 crystals, our DFT code's and VASP's mean charges of an element differed by 0.01 e in the median, and by about 0.3 e at most, in perchlorates, where our DFT code's match a calculation with all the electrons."}, "notes": ["A Bader charge is not an oxidation state: in a salt it's usually smaller, and in an alloy it also counts how the atoms share the space.", "Our own script averages the atoms' charges, and gives any maximum of the density on a bond between two like atoms of a non-metal or metalloid to those atoms.", "The remaining notes are on the crystal's structure and ground state.", "Another structure of this formula, one from Alexandria in space group I4/m, lies 165 meV per atom below the crystal.", "r²SCAN binds monovalent Cu in halides too weakly against divalent Cu and the metal, by 0.3 to 0.5 eV for each Cu atom in our tests against measurement. So it makes the real CuCl, CuBr and CuI unstable, and halides with less Cu too stable.", "r²SCAN puts Cu's and Ag's filled d levels too high, so such a compound's gap is typically 1 to 2 eV too narrow, and can close."], "caution": "The crystal's structure or ground state is in some doubt; see the notes after the results.", "values": {"mean_charges_e": {"Cu": 0.68, "Cl": -0.68}, "mean_basin_volumes_Å3": {"Cu": 12.1, "Cl": 20.7}}, "structure": {"cell": {"a": 5.081}, "sites": [["Cu", "4a", 0, 0, 0], ["Cl", "4b", 0.5, 0.5, 0.5]], "relaxed_in": "r²SCAN", "starting_structure": "a calculated one from the Materials Project"}, "ground_state": {"method": "r²SCAN", "program": "our DFT code", "energy_above_hull_meV_per_atom": 194, "magnetic_order": "none"}, "notes_on_the_results": {"notes": ["The remaining notes are on the crystal's structure and ground state.", "Another structure of this formula, one from the Materials Project in space group F-43m, lies 141 meV per atom below the crystal."]}, "run_times": {"this_property": ["Our DFT code, r²SCAN single point with Bader charges (2 atoms, 11×11×11 k-mesh): 3 s on 4 vCPUs (Intel Xeon)."]}}